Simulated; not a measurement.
{"formula": "Pb2PdO6", "space_group": "Pnnm", "property": "band gap", "method": {"name": "HSE06, without phonons or spin–orbit coupling, but for the values that name the coupling", "program": "dft", "known_error": "We have no test on such crystals, and in our tests on nine compounds of Pd, Pt or Ir without moments, none an oxide, fluoride or chloride, HSE06 missed the measured gap by 0.3 eV on average, either way."}, "notes": ["The change that spin–orbit coupling makes to the gap is from HSE06 made self-consistent with it.", "Coordinates of k are in the reciprocal axes of the conventional cell."], "values": {"band_gap_eV": 1.65, "gap_type": "indirect", "valence_top_at": "zone-boundary point k = (0, 0.5, 0.5)", "conduction_bottom_at": "Γ", "least_direct_gap_eV": 1.96, "least_direct_gap_at": "Γ", "band_gap_with_spin_orbit_eV": 1.67, "least_direct_gap_with_spin_orbit_eV": 1.98}, "structure": {"cell": {"a": 4.982, "b": 5.563, "c": 8.893}, "sites": [["Pb", "4e", 0, 0, 0.1908], ["Pd", "2c", 0, 0.5, 0], ["O", "4g", 0.1978, 0.1921, 0], ["O", "8h", 0.2187, 0.6597, 0.1575]], "relaxed_in": "r²SCAN", "starting_structure": "a calculated one from the Alexandria database"}, "ground_state": {"method": "r²SCAN", "program": "dft", "energy_above_hull_meV_per_atom": 4, "band_gap_eV": 0.68, "band_gap_with_spin_orbit_eV": 0.7, "magnetic_order": "none"}, "run_times": {"this_property": ["HSE06 single point with band energies, 2 runs (18 atoms, bands at 1 k-point): 6 s (18 k-points) and 53 s (64 k-points) on 16 vCPUs (Intel Xeon).", "HSE06+SOC single point with band energies (18 atoms, 18 k-points, bands at 1 k-point): 1.7 min on 16 vCPUs (Intel Xeon).", "Together these used 43 vCPU-minutes."]}}